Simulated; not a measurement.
{"formula": "La3InAl2", "space_group": "P-3m1", "property": "optical response and colour of a metal", "method": {"name": "r²SCAN", "program": "dft", "known_error": "In our tests on 21 metals, its reflectance near 633 nm missed the measured one by 4 percentage points in the median, but by 19 to 28 in copper, TiN and AuAl₂, and in an earlier test by 38 in VN."}, "notes": ["The spectrum is that of independent particles, without local fields or spin–orbit coupling. The free electrons' damping isn't calculated, but taken as 0.1 eV. The transitions between bands are smeared by 0.1 eV, and their lifetimes, which would smooth peaks and dips, are left out.", "A reflectance is a flat surface's at normal incidence, and the colour is that of its mirror reflection in daylight. They and ε are means over polarisations. The film is free-standing and has that mean ε, and the sunlight is AM1.5G. The sphere is far smaller than the wavelength, and a value for a range is a mean over photon energy. The dip is the lowest clear local minimum from 390 to 750 nm, and its place is only rough.", "r²SCAN misplaces the f levels of La, so the transitions from or to them are unreliable.", "The lowest plasmon is taken as the first energy at which ε₁ rises through zero with an ε₂ under 2, or under 5 if that zero is sharp. The strongest peak of energy loss can lie far higher. Over 8 eV ε₁ often grazes zero, so the plasmon can be many eV wide, and another zero could have counted. Its energy hasn't been tested against measurement."], "values": {"unscreened_plasma_energy_of_free_electrons_eV": 3.02, "least_unscreened_plasma_energy_over_polarisations_eV": 2.73, "polarisation_of_plasmon_and_onset": "across c", "lowest_plasmon_eV": 11.81, "interband_onset_eV": null, "reflectance_percent": {"450 nm": 66, "550 nm": 59, "633 nm": 57, "650 nm": 59}, "permittivity_at_633_nm": {"ε1": -3.4, "ε2": 20}, "dip_in_reflectance": {"wavelength_nm": 600, "reflectance_percent": 55}, "interband_ε2": {"0.5 eV": 7.3, "0.75 eV": 25, "1 eV": 46, "1.25 eV": 52, "1.5 eV": 42, "2 eV": 20, "3 eV": 9.5, "5 eV": 5.3}, "plasmonic_quality_−ε1/ε2_at_633_nm": 0.17, "colour_CIELAB": {"L*": 81, "a*": -2, "b*": -5, "C*": 6}, "sunlight_absorbed_by_an_opaque_piece_percent": 38, "daylight_through_a_10_nm_film_percent": 18, "width_of_hyperbolic_range_eV": 0.0, "absorption_of_a_small_sphere_in_water_um2_per_um3": {"400 to 700 nm": 15, "700 to 1350 nm": 3.3}, "mean_interband_ε2_from_800_to_2500_nm": 38}, "structure": {"cell": {"a": 5.466, "c": 13.395}, "sites": [["La", "2c", 0, 0, 0.2442], ["La", "2d", "1/3", "2/3", 0.0782], ["La", "2d", "1/3", "2/3", 0.5835], ["In", "2d", "1/3", "2/3", 0.3315], ["Al", "1a", 0, 0, 0], ["Al", "1b", 0, 0, 0.5], ["Al", "2d", "1/3", "2/3", 0.8322]], "relaxed_in": "r²SCAN", "starting_structure": "a calculated one from the Alexandria database"}, "ground_state": {"method": "r²SCAN", "program": "dft", "energy_above_hull_meV_per_atom": 72, "magnetic_order": "none"}, "notes_on_the_results": {"notes": ["The free electrons' plasma energy is 3.02 eV (3.2 across c and 2.7 along c). The plasmon is given for light polarised across c, where the crystal conducts best. That polarisation's ε₁ first rises through zero at 0.45 eV, but with an ε₂ of 15 that is too damped to count as a plasmon. The lowest zero that is sharp, or has little loss, is the plasmon at 11.81 eV.", "Up to 8 eV, the mean ε₂ of the transitions between bands has local peaks of 54 at 1.2 eV and 7.7 at 6.0 eV. For light polarised across c, the ε₂ of the transitions between bands is already over 1 at 0.3 eV, the lowest energy that is looked at, so no onset is given. A clear window, in which it stays under 1 just above the plasmon, is looked for only where the plasmon lies under 5 eV.", "Between 0.5 and 5 eV, a small sphere of it in water absorbs with its most prominent peak at 4.27 eV, where its cross-section for each volume is 116 μm² per μm³ and ε is −3.1 + 3.9i. The sphere's plasmon needs ε₁ near −3.5 and a small ε₂."]}, "run_times": {"this_property": ["r²SCAN single point with independent-particle optics (12 atoms, 243 k-points, 220 bands, k·p interpolation between the k-points): 4.1 min on 4 vCPUs (AMD EPYC)."]}}